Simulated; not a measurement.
{"formula": "LaPO4", "space_group": "Pnma", "property": "Bader charges", "method": {"name": "r²SCAN, with Bader's analysis of the density", "program": "our DFT code", "known_error": "In our tests on over 100 crystals, our DFT code's and VASP's mean charges of an element differed by 0.01 e in the median, and by about 0.3 e at most, in perchlorates, where our DFT code's match a calculation with all the electrons."}, "notes": ["A Bader charge is not an oxidation state: in a salt it's usually smaller, and in an alloy it also counts how the atoms share the space.", "Our own script averages the atoms' charges, and gives any maximum of the density on a bond between two like atoms of a non-metal or metalloid to those atoms.", "The remaining notes are on the crystal's structure and ground state.", "The gap in r²SCAN is typically 20 to 30% too narrow, by our tests."], "values": {"mean_charges_e": {"La": 2.32, "P": 3.88, "O": -1.55}, "mean_basin_volumes_Å3": {"La": 18.2, "P": 2.8, "O": 16.3}}, "structure": {"cell": {"a": 7.446, "b": 5.223, "c": 9.179}, "sites": [["La", "4c", 0.0179, 0.25, 0.1965], ["P", "4c", 0.2527, 0.25, 0.5797], ["O", "4c", 0.202, 0.25, 0.4175], ["O", "4c", 0.4628, 0.25, 0.5841], ["O", "8d", 0.1899, 0.0071, 0.6568]], "relaxed_in": "r²SCAN", "starting_structure": "a calculated one from the Alexandria database"}, "ground_state": {"method": "r²SCAN", "program": "our DFT code", "energy_above_hull_meV_per_atom": 57, "magnetic_order": "none"}, "notes_on_the_results": {"notes": ["The basins leave out 3% of the cell, where the density is under 0.001 electrons per bohr³.", "The remaining notes are on the crystal's structure and ground state.", "The crystal lies 57 meV per atom above another structure of this formula, a measured one (COD 9001647) in space group P2_1/c."]}, "run_times": {"this_property": ["Our DFT code, r²SCAN single point with Bader charges (24 atoms, 120 k-points): 17 s on 16 vCPUs (Intel Xeon)."]}}